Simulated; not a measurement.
{"formula": "Hf4TaC5", "space_group": "R-3m", "property": "Bader charges", "method": {"name": "r²SCAN, with Bader's analysis of the density", "program": "our DFT code", "known_error": "In our tests on over 100 crystals, our DFT code's and VASP's mean charges of an element differed by 0.01 e in the median, and by about 0.3 e at most, in perchlorates, where our DFT code's match a calculation with all the electrons."}, "notes": ["Sites are numbered by element in the order of the structure's list, and are given only where an element's atoms differ by 0.05 e or more.", "A Bader charge is not an oxidation state: in a salt it's usually smaller, and in an alloy it also counts how the atoms share the space.", "Our own script averages the atoms' charges, and gives any maximum of the density on a bond between two like atoms of a non-metal or metalloid to those atoms.", "Electrons between the atoms, as in an electride, count as an atom's unless the density has a maximum there.", "The values leave out spin–orbit coupling.", "The remaining notes are on the crystal's structure and ground state.", "Another structure of this formula, one from Alexandria in space group I4/m, lies 9 meV per atom below the crystal."], "structure": {"cell": {"a": 3.252, "c": 39.891}, "sites": [["Hf", "6c", 0, 0, 0.2002], ["Hf", "6c", 0, 0, 0.3993], ["Ta", "3a", 0, 0, 0], ["C", "3b", 0, 0, 0.5], ["C", "6c", 0, 0, 0.099], ["C", "6c", 0, 0, 0.302]], "relaxed_in": "r²SCAN", "starting_structure": "a calculated one, made by putting other elements into a structure from the Materials Project or the Crystallography Open Database and relaxing it with the learned potential PET-OMat"}, "values": {"mean_charges_e": {"Hf": 2.06, "Ta": 2.05, "C": -2.06}, "charges_of_unlike_sites_e": {"C1": -2.09, "C2": -2.09, "C3": -2.01}, "mean_basin_volumes_Å3": {"Hf": 11.0, "Ta": 11.1, "C": 13.4}}, "ground_state": {"method": "r²SCAN", "program": "our DFT code", "energy_above_hull_meV_per_atom": 12, "magnetic_order": "none"}, "run_times": {"this_property": ["Our DFT code, r²SCAN single point with Bader charges (10 atoms, 675 k-points): 16 s on 4 vCPUs (AMD EPYC)."]}}